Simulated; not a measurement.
{"formula": "La2Pt3AgSn4", "space_group": "P-4m2", "property": "plasma frequency and Fermi velocity", "method": {"name": "r²SCAN", "program": "The DFT code and BoltzTraP2 26.3.1", "known_error": "In our tests on 28 metals, its plasma frequencies missed the measured ones by 13% in the median and were mostly too high, most of all in the magnets Fe and FeSn, at 1.7 and 2.6 times the measured."}, "notes": ["BoltzTraP2 interpolated the bands from 228 irreducible k-points. The sums over the Fermi surface are at 300 K, without spin–orbit coupling. The plasma frequency is Drude's, unscreened. All electrons are taken to have one mean free path λ, which isn't calculated. Correlations that make electrons heavier are left out."], "values": {"plasma_frequency_eV": 4.65, "rms_fermi_velocity_1e5_m_per_s": 6.84, "resistivity_times_mean_free_path_1e-16_ohm_m2": 15.8, "lowest_plasma_frequency_eV": 3.91, "highest_plasma_frequency_eV": 4.98, "resistivity_times_mean_free_path_along_best_axis_1e-16_ohm_m2": 13.9, "resistivity_times_mean_free_path_along_worst_axis_1e-16_ohm_m2": 22.1}, "structure": {"cell": {"a": 4.612, "c": 10.837}, "sites": [["La", "2g", 0, 0.5, 0.2463], ["Pt", "1a", 0, 0, 0], ["Pt", "2g", 0, 0.5, 0.6254], ["Ag", "1b", 0.5, 0.5, 0], ["Sn", "1c", 0.5, 0.5, 0.5], ["Sn", "1d", 0, 0, 0.5], ["Sn", "2g", 0, 0.5, 0.8671]], "relaxed_in": "r²SCAN", "starting_structure": "a calculated one from the Alexandria database"}, "ground_state": {"method": "r²SCAN", "program": "dft", "energy_above_hull_meV_per_atom": 18, "magnetic_order": "none"}, "notes_on_the_results": {"notes": ["The plasma frequency is 4.98 eV in the ab plane and 3.91 along c, with a root mean square of 4.65. On their own k-mesh, these sums have 0.41 states per eV and atom at the Fermi level.", "The resistivity times λ is 13.9 × 10⁻¹⁶ Ω m² in the ab plane and 22.1 along c, with a harmonic mean of 15.8."]}, "run_times": {"this_property": ["r²SCAN single point with band energies (10 atoms, 196 k-points, bands at 40 k-points): 21 s on 4 vCPUs (AMD EPYC).", "r²SCAN single point with band energies, 4 runs (10 atoms, 196 k-points): from 12 s (bands at 98 k-points) to 39 s (bands at 320 k-points) on 16 vCPUs (AMD EPYC), summing to 1.9 min.", "BoltzTraP2, band interpolation and Boltzmann transport, 3 runs (10 atoms, 6 bands): from 4 s (40 irreducible k-points) to 6 s (228 irreducible k-points) on 4 vCPUs (AMD EPYC), summing to 14 s.", "Together these used 32 vCPU-minutes."]}}